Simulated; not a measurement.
{"formula": "V14Cr", "space_group": "P4_2/mnm", "property": "relaxed structure and formation energy", "method": {"name": "r²SCAN", "program": "dft", "known_error": "On magnetic metals in our tests, it missed measured formation enthalpies by 0.08 eV per atom and volumes by 2% on average. Its competing phases and elements may have used any of our builds. Put on one zero, their energies agreed within 0.13 meV per atom in nine of ten, but about one magnetic run in fifty ended in another state."}, "notes": ["A learned potential took the relaxation's first steps, and DFT finished it. No distortion of lower symmetry was looked for, except any that an order of spins or orbitals brings, so the crystal may be unstable against one.", "The hull is built from a list of measured and predicted phases of these elements, in the same method. Most of those were relaxed by a learned potential and then loosely by DFT, which in a few left the potential's cell as it was.", "In our tests the cohesive energies of 22 transition metals missed by 0.4 eV per atom on average, and a compound carries its elements' errors in proportion.", "The states at the Fermi level are averaged over about 0.1 eV.", "A label such as V1 counts that element's sites, in the structure's order.", "The formation energy is relative to bcc V and antiferromagnetic bcc Cr.", "Our list of phases has no other structure of this formula, so none was compared.", "r²SCAN puts the magnetic metals Cr, Fe and Co too low in energy beside many of their compounds, so one that has been made can seem unstable, most of all where that element is among its competing phases. In our tests, the formation energies of CoSb, Co₂P, Zr₂Co, HfCo₂, FeGe, FeSi and Cr₃Si lay about 0.1 to 0.2 eV per atom above measured ones, but those of Pt's alloys with Cr or Fe (CrPt₃, FePt, FePt₃ and Fe₃Pt) lay about as far below."], "caution": "Some of these results are doubtful; see the notes after them.", "structure": {"cell": {"a": 9.211, "c": 4.76}, "sites": [["V", "4f", 0.3951, 0.3951, 0], ["V", "8i", 0.0665, 0.7416, 0], ["V", "8i", 0.1282, 0.4654, 0], ["V", "8j", 0.1807, 0.1807, 0.2514], ["Cr", "2a", 0, 0, 0]], "relaxed_in": "r²SCAN", "before_relaxation": {"source": "a calculated one from the Open Quantum Materials Database", "space_group": "P4_2/mnm", "cell": {"a": 9.162, "c": 4.759}, "sites": [["V", "4f", 0.3942, 0.3942, 0], ["V", "8i", 0.0667, 0.7417, 0], ["V", "8i", 0.1279, 0.4652, 0], ["V", "8j", 0.1802, 0.1802, 0.2523], ["Cr", "2a", 0, 0, 0]]}}, "values": {"formation_energy_eV_per_atom": 0.038, "energy_above_hull_meV_per_atom": 38, "cohesive_energy_eV_per_atom": 4.55, "band_gap_eV": 0.0, "states_at_fermi_level_per_eV_per_atom": 0.71, "unenhanced_sommerfeld_coefficient_mJ_per_K2_per_mol_of_atoms": 1.68, "density_g_per_cm3": 6.29, "volume_Å3_per_atom": 13.46, "magnetic_order": "antiferromagnetic", "kind_of_order_is_decided_in_this_method": true, "net_moment_μB_per_formula_unit": 0.0, "dimensions_of_bonding": 3, "is_polar": false, "nearest_neighbours_Å": {"V–V": 2.37, "V–Cr": 2.46}, "neighbours": {"V1": "13 V at 2.54 to 3.04 Å and 2 Cr at 2.74 Å", "V2": "1 Cr at 2.46 Å and 11 V at 2.50 to 2.79 Å [icosahedron]", "V3": "14 V at 2.45 to 2.94 Å", "V4": "13 V at 2.37 to 3.04 Å and 1 Cr at 2.64 Å", "Cr": "12 V (4 at 2.46, 4 at 2.64 and 4 at 2.74 Å) [icosahedron]"}, "lowest_mixture_of_other_formulas": [{"formula": "V", "share_of_atoms": 0.933}, {"formula": "Cr", "share_of_atoms": 0.067}], "energy_above_that_mixture_meV_per_atom": 38}, "notes_on_the_results": {"notes": ["DFT often gives a metal weak moments that the real one lacks, so this one's may not be real."]}, "run_times": {"relaxation_and_ground_state": ["The learned potential PET-OMat, first guess at the structure, which DFT may not use (30 atoms): 12 s on 4 vCPUs (Intel Xeon).", "r²SCAN single point, 20 runs (30 atoms): from 50 s (24 k-points, spin-polarised) to 10 min (108 k-points, spin-polarised, light settings) on 4 vCPUs, summing to 44 min.", "r²SCAN single point, 9 runs: from 7 s (30 atoms, 128 k-points, light settings) to 3.9 min (30 atoms, 108 k-points, spin-polarised, light settings) on 16 vCPUs, summing to 9.0 min.", "r²SCAN single point (30 atoms, 216 k-points, spin-polarised): 5 s on one H100 GPU.", "r²SCAN relaxation (30 atoms, 90 k-points, 5 steps): 48 s on 4 vCPUs (AMD EPYC 9R45).", "r²SCAN relaxation, 3 runs (30 atoms, spin-polarised): from 64 s (80 k-points, 8 steps) to 1.9 min (90 k-points, 6 steps) on 16 vCPUs, summing to 4.6 min.", "r²SCAN relaxation (30 atoms, 90 k-points, spin-polarised, 7 steps): 7 s on one H100 GPU.", "r²SCAN single point (30 atoms, 90 k-points, spin-polarised, light settings): 3.5 min on 4 vCPUs (AMD EPYC 9R45).", "r²SCAN single point with band energies (30 atoms, 216 k-points, bands at 119 k-points, spin-polarised): 7 s on one H100 GPU.", "Together these used 6.8 vCPU-hours and 19 s of an H100."]}}